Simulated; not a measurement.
{"formula": "LaAu3Sb2", "space_group": "P-1", "property": "Bader charges", "method": {"name": "r²SCAN, with Bader's analysis of the density", "program": "our DFT code", "known_error": "In our tests on over 100 crystals, our DFT code's and VASP's mean charges of an element differed by 0.01 e in the median, and by about 0.3 e at most, in perchlorates, where our DFT code's match a calculation with all the electrons."}, "notes": ["Sites are numbered by element in the order of the structure's list, and are given only where an element's atoms differ by 0.05 e or more.", "A Bader charge is not an oxidation state: in a salt it's usually smaller, and in an alloy it also counts how the atoms share the space.", "Our own script averages the atoms' charges, and gives any maximum of the density on a bond between two like atoms of a non-metal or metalloid to those atoms.", "Electrons between the atoms, as in an electride, count as an atom's unless the density has a maximum there.", "The values leave out spin–orbit coupling."], "caution": "The crystal's structure or ground state is in some doubt; see the notes after the results.", "values": {"mean_charges_e": {"La": 1.66, "Au": -0.6, "Sb": 0.06}, "charges_of_unlike_sites_e": {"Au1": -0.54, "Au2": -0.57, "Au3": -0.67, "Sb1": 0.12, "Sb2": 0.01}, "mean_basin_volumes_Å3": {"La": 22.0, "Au": 23.7, "Sb": 24.6}}, "structure": {"cell": {"a": 5.074, "b": 7.016, "c": 8.863, "alpha": 68.95, "beta": 76.62, "gamma": 91.4}, "sites": [["La", "2i", 0.1561, 0.1693, 0.2276], ["Au", "2i", 0.1054, 0.319, 0.5685], ["Au", "2i", 0.3095, 0.1012, 0.8505], ["Au", "2i", 0.3155, 0.526, 0.8281], ["Sb", "2i", 0.2271, 0.7054, 0.079], ["Sb", "2i", 0.3767, 0.7842, 0.4924]], "relaxed_in": "r²SCAN", "starting_structure": "a calculated one from the Alexandria database"}, "ground_state": {"method": "r²SCAN", "program": "our DFT code", "energy_above_hull_meV_per_atom": 84, "magnetic_order": "none"}, "notes_on_the_results": {"notes": ["The remaining notes are on the crystal's structure and ground state.", "The crystal's relaxation moved far from the starting structure."]}, "run_times": {"this_property": ["Our DFT code, r²SCAN single point with Bader charges (12 atoms, 360 k-points): 24 s on 16 vCPUs (AMD EPYC)."]}}